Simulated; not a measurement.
{"formula": "RbBeBr3", "space_group": "C2/m", "property": "relaxed structure and formation energy", "method": {"name": "r²SCAN+rVV10", "program": "dft"}, "notes": ["A learned potential took the relaxation's first steps, and DFT finished it. No distortion of lower symmetry was looked for, except any that an order of spins or orbitals brings, so the crystal may be unstable against one.", "The hull is built from a list of measured and predicted phases of these elements, in the same method. Most of those were relaxed by a learned potential and then loosely by DFT, which in a few left the potential's cell as it was.", "A label such as Br1 counts that element's sites, in the structure's order.", "The formation energy is relative to bcc Rb, hcp Be and solid Br₂.", "Our list of phases has no other structure of this formula, so none was compared.", "The gap of a halide in r²SCAN+rVV10 is typically 25 to 35% too narrow, by our tests."], "structure": {"cell": {"a": 11.406, "b": 9.34, "c": 5.536, "beta": 92.31}, "sites": [["Rb", "4i", 0.1739, 0, 0.7381], ["Be", "4g", 0, 0.344, 0], ["Br", "4i", 0.3968, 0, 0.212], ["Br", "8j", 0.1133, 0.2171, 0.2323]], "relaxed_in": "r²SCAN+rVV10", "before_relaxation": {"source": "a calculated one from the Open Quantum Materials Database", "space_group": "C2/m", "cell": {"a": 12.097, "b": 9.396, "c": 5.885, "beta": 96.11}, "sites": [["Rb", "4i", 0.1723, 0, 0.7527], ["Be", "4g", 0, 0.3446, 0], ["Br", "4i", 0.4056, 0, 0.194], ["Br", "8j", 0.112, 0.2173, 0.2252]]}}, "values": {"formation_energy_eV_per_atom": -1.536, "energy_above_hull_meV_per_atom": 0, "cohesive_energy_eV_per_atom": 3.37, "band_gap_eV": 5.4, "gap_is_direct": false, "least_direct_gap_eV": 5.42, "density_g_per_cm3": 3.77, "volume_Å3_per_atom": 29.46, "magnetic_order": "none", "dimensions_of_bonding": 3, "is_polar": false, "nearest_neighbours_Å": {"Be–Br": 2.14, "Rb–Br": 3.5}, "neighbours": {"Rb": "10 Br at 3.50 to 3.94 Å", "Be": "4 Br (2 at 2.14 and 2 at 2.24 Å) [BeBr₄ tetrahedron, angles 99 to 113°]", "Br1": "2 Be at 2.24 Å (81° apart) and 2 Rb at 3.58 and 3.94 Å", "Br2": "1 Be at 2.14 Å and 4 Rb (2 at 3.50, 1 at 3.59 and 1 at 3.86 Å)"}, "shortest_distances_of_other_pairs_Å": {"Be–Be": 2.91}, "lowest_mixture_of_other_formulas": [{"formula": "RbBe2Br5", "space_group": "C2", "share_of_atoms": 0.533, "formation_energy_eV_per_atom": -1.386, "structure_is_by_analogy": true}, {"formula": "Rb2BeBr4", "space_group": "P2_1/c", "share_of_atoms": 0.467, "formation_energy_eV_per_atom": -1.699, "structure_is_by_analogy": true}], "energy_above_that_mixture_meV_per_atom": -4}, "notes_on_the_results": {"notes": ["Through its 4 Br, Be shares an edge with 1 Be. That count leaves out Rb.", "No moments survive from a start with parallel spins.", "The band gap is indirect, from a point near k = (0.27, 0, 0.28) to Γ. The least direct gap lies at Γ. Here k is in the reciprocal axes of the conventional cell."], "on_the_method": {"known_error": "On compounds with a large volume per atom in our tests, it missed measured formation enthalpies by 0.06 eV per atom and volumes by 1.7% on average. Its competing phases and elements may have used any of our builds. Put on one zero, their energies agreed within 0.13 meV per atom in nine of ten, but about one magnetic run in fifty ended in another state."}}, "run_times": {"relaxation_and_ground_state": ["The learned potential PET-MAD, first guess at the structure, which DFT may not use (10 atoms): 11 s on 4 vCPUs (Intel Xeon).", "r²SCAN+rVV10 single point, 2 runs (10 atoms): 9 s (30 k-points, spin-polarised) and 10 s (128 k-points) on 4 vCPUs.", "r²SCAN+rVV10 relaxation (10 atoms, 30 k-points, 6 steps): 9 s on 16 vCPUs (AMD EPYC).", "r²SCAN+rVV10 single point with band energies (10 atoms, 30 k-points, bands at 91 k-points): 8 s on 16 vCPUs (AMD EPYC).", "r²SCAN+rVV10 single point with band energies (10 atoms, 30 k-points, bands at 25 k-points): 11 s on 4 vCPUs (Intel Xeon).", "Together these used 7.3 vCPU-minutes."]}}